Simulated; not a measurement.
{"formula": "MnTi4Te8", "space_group": "C2/m", "property": "electric field gradients and quadrupole couplings", "method": {"name": "r²SCAN+rVV10", "program": "dft", "known_error": "In our tests on 74 crystals, none a known magnet or with a U, 83 quadrupole couplings lay typically 10% from the measured ones, but small ones can be far off, and in four salts with nearly degenerate d orbitals Fe's Mössbauer splittings were mostly 1.6 to 3 times too large."}, "notes": ["The gradients are for atoms at rest. Vzz is the tensor's principal value of largest size. A coupling is the size of eQVzz/h, for the isotope's tabulated quadrupole moment Q (Stone, IAEA, INDC(NDS)-0833, 2021). A site's number counts its element's sites in the structure's order.", "Spin–orbit coupling is left out, which can move the gradients at and beside Te. In our tests it moved some heavy elements' by next to nothing, and Bi's in Bi₂Se₃ by over half.", "The gradients are those of the magnetic state, whose order, uneven filling of the orbitals or slight distortion can give a site a gradient or an asymmetry that the structure's symmetry forbids. Where it makes a site's atoms differ, the largest is given. An NQR line leaves out the hyperfine field of that order, which would split it.", "The remaining notes are on the crystal's structure and ground state.", "r²SCAN+rVV10 can give a metal moments that are too large, or that the real one lacks, and can choose the wrong order."], "structure": {"cell": {"a": 13.088, "b": 7.751, "c": 9.302, "beta": 134.12}, "sites": [["Mn", "2a", 0, 0, 0], ["Ti", "4h", 0, 0.2698, 0.5], ["Ti", "4i", 0.2527, 0, 0.0111], ["Te", "4i", 0.0398, 0, 0.3381], ["Te", "4i", 0.4536, 0, 0.6712], ["Te", "8j", 0.2084, 0.2557, 0.1719]], "relaxed_in": "r²SCAN+rVV10", "starting_structure": "a guess, made by putting other elements into another crystal's structure, and relaxing or resizing it with learned potentials"}, "values": {"sites": {"Mn": {"Vzz_1e21_V_per_m2": -2.11, "asymmetry": 0.2, "Vzz_axis": "along a", "isotope": "55Mn", "quadrupole_coupling_size_MHz": 16.8, "highest_NQR_line_MHz": 5.0}, "Ti1": {"Vzz_1e21_V_per_m2": -2.13, "asymmetry": 0.6, "isotope": "49Ti", "quadrupole_coupling_size_MHz": 12.8, "highest_NQR_line_MHz": 2.63}, "Ti2": {"Vzz_1e21_V_per_m2": -3.83, "asymmetry": 0.29, "isotope": "49Ti", "quadrupole_coupling_size_MHz": 22.9, "highest_NQR_line_MHz": 4.86}, "Te1": {"Vzz_1e21_V_per_m2": 7.71, "asymmetry": 0.6}, "Te2": {"Vzz_1e21_V_per_m2": -5.17, "asymmetry": 0.51}, "Te3": {"Vzz_1e21_V_per_m2": 6.93, "asymmetry": 0.62}}}, "ground_state": {"method": "r²SCAN+rVV10", "program": "dft", "energy_above_hull_meV_per_atom": 3, "magnetic_order": "ferrimagnetic"}, "notes_on_the_results": {"notes": ["By Löwdin's projections, Mn's d orbitals hold 5.50 electrons, and dxy + dx²−y² − (dxz + dyz)/2 − dz² is −0.09, with z along the axis of Vzz. These counts move charge from anions to cations, so they compare only between sites with like neighbours, and to about 0.03 electron. A positive imbalance makes Vzz more positive, but uneven p orbitals, which aren't counted, often outweigh it.", "At Ti1, Ti2, Te1, Te2 and Te3, a coarser mesh of k-points may change the gradient by up to a quarter, or by 0.04 × 10²¹ V/m² where it is small."]}, "run_times": {"this_property": ["r²SCAN+rVV10 single point with electric field gradients, 2 runs (13 atoms, spin-polarised): 36 s (256 k-points) and 4.0 min (576 k-points) on 16 vCPUs.", "r²SCAN+rVV10 single point (13 atoms, 256 k-points, spin-polarised): 3.0 min on 16 vCPUs (Intel Xeon).", "Together these used 2.0 vCPU-hours."]}}